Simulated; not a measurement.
{"formula": "TaFe4Au", "space_group": "F-43m", "property": "magnetic moments under pressure", "method": {"name": "r²SCAN, from cells of slightly less and more volume with the shape and atoms relaxed, at 0 K", "program": "dft", "known_error": "In our tests of r²SCAN on three strongly magnetic metals, the net moment's fall with pressure was within 12% of the measured one in two of them, but three times too small in YFe₂, and in 29 crystals whose d ln m/d ln V was 1 or more, another meta-GGA found no magnetic order in half, and typically differed by a factor of two in the rest."}, "notes": ["The values leave out spin–orbit coupling.", "The remaining notes are on the crystal's structure and ground state.", "r²SCAN puts the magnetic metals Cr, Fe and Co too low in energy beside many of their compounds, so one that has been made can seem unstable, most of all where that element is among its competing phases.", "The magnetic orders were compared without spin–orbit coupling, which is strong on Ta, and can change which is lowest.", "r²SCAN can give a metal moments that are too large, or that the real one lacks, and can choose the wrong order."], "caution": "Some of these results are doubtful; see the notes after them.", "values": {"log_moment_slope_with_log_volume": 1.1, "hydrostatic_bulk_modulus_GPa": 165}, "structure": {"cell": {"a": 6.857}, "sites": [["Ta", "4a", 0, 0, 0], ["Fe", "16e", 0.6262, 0.6262, 0.6262], ["Au", "4c", 0.25, 0.25, 0.25]], "relaxed_in": "r²SCAN", "starting_structure": "a calculated one from the Alexandria database"}, "ground_state": {"method": "r²SCAN", "program": "dft", "energy_above_hull_meV_per_atom": 29, "magnetic_order": "ferrimagnetic"}, "notes_on_the_results": {"notes": ["With 2% less and more volume (steps of 0.02 in ln V), and the shape and atoms relaxed, in the same magnetic order, the pressure changes by +3.40 and −3.20 GPa, which is a bulk modulus of 165 GPa.", "The integral of the spin density's size, which is 2.05 μB per atom, changes by −2.31% when squeezed and by +2.09% when stretched, so d ln m/d ln V is 1.10. The net moment changes by −0.238 and +0.201 μB per formula unit.", "Its elastic constants didn't settle whether the structure is mechanically stable, and these results are for it with its symmetry kept."]}, "run_times": {"this_property": ["r²SCAN relaxation in a fixed cell, 3 runs (6 atoms, 10×10×10 k-mesh, spin-polarised, 3 steps): 10 to 13 s each on 16 vCPUs (AMD EPYC), summing to 35 s."]}}